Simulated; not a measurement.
{"series": "On surfaces of AlF₃, a metal atom takes 1 CH₃ in exchange for the surface's halide", "what_changes": "the face or the site", "about": "These values are gathered from the members' own records, and the series may have further members that aren't given here. A pair of members is compared in the methods that have both. The methods disagree on it if two put it in opposite orders, each by more than any stated margin, and it's otherwise too close to tell if one is within that margin. Signs are counted likewise. A percentage is null where the mean size is within the margin. Agreement between methods doesn't show that they're right.", "quantities": [{"quantity": "the energy to take up the last ligand from its acid, in eV", "methods_and_checks": ["A model of a step in thermal atomic layer etching. Materials and reagents are varied systematically, so this pair needn't be a known or workable etch. Each value is the energy of its equation's right side less the left, so a large positive one is a very unfavourable step. What isn't in square brackets is a gas. Each gas is the one written molecule, though some would condense or form dimers, as those of Al and Ga do strongly. Plane-wave PAW DFT, with no zero-point terms. Learned potentials proposed the structures, r²SCAN+rVV10 converged them, and any other method is a single point on those. RPBE has no dispersion term, so can put a state that dispersion binds, as it does a large adsorbed molecule, far too high. This sort missed our check against the temperatures at which chlorosilanes and TiCl₄ begin to etch fluoride powders, which tests only an order. Over 17 cases, the energy of an atom's whole removal from one flat face in r²SCAN+rVV10 put 28 of 38 like pairs (74%) in the measured order, where the mark was 75% and chance gives 50%. Those cases rest on seven slabs, and no other ligand or sort of surface was tested. With two or more ligands on the atom, one search alone can miss a far lower form. "], "members": [{"member": "amorphous AlF₃", "note": "[surface] + CH₄ → [Al with 1 CH₃] + HF. Its own record lists a doubt.", "r²SCAN+rVV10": 1.95, "HSE06-D3(BJ)": 1.8, "rev-vdW-DF2": 1.81, "RPBE": 1.81, "ωB97M-V": 1.86}, {"member": "α-AlF₃(01-12) at its fivefold site", "note": "[surface] + CH₄ → [Al with 1 CH₃] + HF. By a learned potential, the surface with 1 CH₃ on its Al atom and 1 F fewer is metastable by about 0.7 eV.", "r²SCAN+rVV10": 2.9, "HSE06-D3(BJ)": 2.76, "rev-vdW-DF2": 2.73, "RPBE": 2.83, "ωB97M-V": 2.79}, {"member": "α-AlF₃(01-12) at its sixfold site", "note": "[surface] + CH₄ → [Al with 1 CH₃] + HF.", "r²SCAN+rVV10": 2.17, "HSE06-D3(BJ)": 2.0, "rev-vdW-DF2": 2.01, "RPBE": 2.06, "ωB97M-V": 2.06}, {"member": "α-AlF₃(01-12) with one added AlF₃ unit", "note": "[surface] + CH₄ → [Al with 1 CH₃] + HF.", "r²SCAN+rVV10": 1.87, "HSE06-D3(BJ)": 1.71, "rev-vdW-DF2": 1.73, "RPBE": 1.71, "ωB97M-V": 1.77}, {"member": "α-AlF₃(11-20)", "note": "[surface] + CH₄ → [Al with 1 CH₃] + HF.", "r²SCAN+rVV10": 1.88, "HSE06-D3(BJ)": 1.72, "rev-vdW-DF2": 1.75, "RPBE": 1.84, "ωB97M-V": 1.78}], "agreement": {"margin": 0.03, "all methods but RPBE": {"on_each_member's_sign": {"agree": 5, "disagree": 0}, "on_each_pair's_order": {"agree": 9, "disagree": 0, "too_close_to_tell": 1}}, "all methods": {"on_each_member's_sign": {"agree": 5, "disagree": 0}, "on_each_pair's_order": {"agree": 8, "disagree": 0, "too_close_to_tell": 2}}, "HSE06-D3(BJ) against r²SCAN+rVV10": {"on_each_member's_sign": {"agree": 5, "disagree": 0}, "on_each_pair's_order": {"agree": 9, "disagree": 0, "too_close_to_tell": 1}, "mean_difference": -0.156, "mean_absolute_difference_as_percent_of_the_mean_size": 7.2, "mean_absolute_difference_in_changes_between_members_as_percent_of_their_mean_size": 3.0}, "rev-vdW-DF2 against r²SCAN+rVV10": {"on_each_member's_sign": {"agree": 5, "disagree": 0}, "on_each_pair's_order": {"agree": 9, "disagree": 0, "too_close_to_tell": 1}, "mean_difference": -0.148, "mean_absolute_difference_as_percent_of_the_mean_size": 6.9, "mean_absolute_difference_in_changes_between_members_as_percent_of_their_mean_size": 4.3}, "ωB97M-V against r²SCAN+rVV10": {"on_each_member's_sign": {"agree": 5, "disagree": 0}, "on_each_pair's_order": {"agree": 9, "disagree": 0, "too_close_to_tell": 1}, "mean_difference": -0.102, "mean_absolute_difference_as_percent_of_the_mean_size": 4.7, "mean_absolute_difference_in_changes_between_members_as_percent_of_their_mean_size": 2.1}, "RPBE against r²SCAN+rVV10": {"on_each_member's_sign": {"agree": 5, "disagree": 0}, "on_each_pair's_order": {"agree": 8, "disagree": 0, "too_close_to_tell": 2}, "mean_difference": -0.104, "mean_absolute_difference_as_percent_of_the_mean_size": 4.8, "mean_absolute_difference_in_changes_between_members_as_percent_of_their_mean_size": 13.2}}}, {"quantity": "the energy for the atom to leave with its ligands, in eV", "methods_and_checks": ["A model of a step in thermal atomic layer etching. Materials and reagents are varied systematically, so this pair needn't be a known or workable etch. Each value is the energy of its equation's right side less the left, so a large positive one is a very unfavourable step. What isn't in square brackets is a gas. Each gas is the one written molecule, though some would condense or form dimers, as those of Al and Ga do strongly. Plane-wave PAW DFT, with no zero-point terms. Learned potentials proposed the structures, r²SCAN+rVV10 converged them, and any other method is a single point on those. RPBE has no dispersion term, so can put a state that dispersion binds, as it does a large adsorbed molecule, far too high. This sort missed our check against the temperatures at which chlorosilanes and TiCl₄ begin to etch fluoride powders, which tests only an order. Over 17 cases, the energy of an atom's whole removal from one flat face in r²SCAN+rVV10 put 28 of 38 like pairs (74%) in the measured order, where the mark was 75% and chance gives 50%. Those cases rest on seven slabs, and no other ligand or sort of surface was tested. With two or more ligands on the atom, one search alone can miss a far lower form. "], "members": [{"member": "amorphous AlF₃", "note": "[Al with 1 CH₃] → [vacancy] + AlF₂(CH₃). Its own record lists a doubt.", "r²SCAN+rVV10": 4.2, "HSE06-D3(BJ)": 3.76, "rev-vdW-DF2": 3.54, "RPBE": 2.25, "ωB97M-V": 4.03}, {"member": "α-AlF₃(01-12) at its fivefold site", "note": "[Al with 1 CH₃] → [vacancy] + AlF₂(CH₃). By a learned potential, the surface with 1 CH₃ on its Al atom and 1 F fewer is metastable by about 0.7 eV. In r²SCAN+rVV10 the vacancy can heal by 0.7 eV.", "r²SCAN+rVV10": 4.56, "HSE06-D3(BJ)": 4.1, "rev-vdW-DF2": 3.69, "RPBE": 2.03, "ωB97M-V": 4.36}, {"member": "α-AlF₃(01-12) at its sixfold site", "note": "[Al with 1 CH₃] → [vacancy] + AlF₂(CH₃). In r²SCAN+rVV10 the vacancy can heal by 0.8 eV.", "r²SCAN+rVV10": 5.36, "HSE06-D3(BJ)": 4.93, "rev-vdW-DF2": 4.47, "RPBE": 2.89, "ωB97M-V": 5.15}, {"member": "α-AlF₃(01-12) with one added AlF₃ unit", "note": "[Al with 1 CH₃] → [vacancy] + AlF₂(CH₃).", "r²SCAN+rVV10": 3.41, "HSE06-D3(BJ)": 3.11, "rev-vdW-DF2": 2.79, "RPBE": 1.73, "ωB97M-V": 3.24}, {"member": "α-AlF₃(11-20)", "note": "[Al with 1 CH₃] → [vacancy] + AlF₂(CH₃). In r²SCAN+rVV10 the vacancy can heal by 0.9 eV.", "r²SCAN+rVV10": 4.17, "HSE06-D3(BJ)": 3.82, "rev-vdW-DF2": 3.44, "RPBE": 2.02, "ωB97M-V": 3.97}], "agreement": {"margin": 0.03, "all methods but RPBE": {"on_each_member's_sign": {"agree": 5, "disagree": 0}, "on_each_pair's_order": {"agree": 9, "disagree": 1}}, "all methods": {"on_each_member's_sign": {"agree": 5, "disagree": 0}, "on_each_pair's_order": {"agree": 7, "disagree": 2, "too_close_to_tell": 1}}, "HSE06-D3(BJ) against r²SCAN+rVV10": {"on_each_member's_sign": {"agree": 5, "disagree": 0}, "on_each_pair's_order": {"agree": 9, "disagree": 0, "too_close_to_tell": 1}, "mean_difference": -0.396, "mean_absolute_difference_as_percent_of_the_mean_size": 9.1, "mean_absolute_difference_in_changes_between_members_as_percent_of_their_mean_size": 9.6}, "rev-vdW-DF2 against r²SCAN+rVV10": {"on_each_member's_sign": {"agree": 5, "disagree": 0}, "on_each_pair's_order": {"agree": 9, "disagree": 0, "too_close_to_tell": 1}, "mean_difference": -0.754, "mean_absolute_difference_as_percent_of_the_mean_size": 17.4, "mean_absolute_difference_in_changes_between_members_as_percent_of_their_mean_size": 17.5}, "ωB97M-V against r²SCAN+rVV10": {"on_each_member's_sign": {"agree": 5, "disagree": 0}, "on_each_pair's_order": {"agree": 9, "disagree": 0, "too_close_to_tell": 1}, "mean_difference": -0.19, "mean_absolute_difference_as_percent_of_the_mean_size": 4.4, "mean_absolute_difference_in_changes_between_members_as_percent_of_their_mean_size": 2.6}, "RPBE against r²SCAN+rVV10": {"on_each_member's_sign": {"agree": 5, "disagree": 0}, "on_each_pair's_order": {"agree": 7, "disagree": 1, "too_close_to_tell": 2}, "mean_difference": -2.16, "mean_absolute_difference_as_percent_of_the_mean_size": 49.7, "mean_absolute_difference_in_changes_between_members_as_percent_of_their_mean_size": 51.7}}}, {"quantity": "the energy of the whole removal from this site, in eV", "methods_and_checks": ["A model of a step in thermal atomic layer etching. Materials and reagents are varied systematically, so this pair needn't be a known or workable etch. Each value is the energy of its equation's right side less the left, so a large positive one is a very unfavourable step. What isn't in square brackets is a gas. Each gas is the one written molecule, though some would condense or form dimers, as those of Al and Ga do strongly. Plane-wave PAW DFT, with no zero-point terms. Learned potentials proposed the structures, r²SCAN+rVV10 converged them, and any other method is a single point on those. RPBE has no dispersion term, so can put a state that dispersion binds, as it does a large adsorbed molecule, far too high. This sort missed our check against the temperatures at which chlorosilanes and TiCl₄ begin to etch fluoride powders, which tests only an order. Over 17 cases, the energy of an atom's whole removal from one flat face in r²SCAN+rVV10 put 28 of 38 like pairs (74%) in the measured order, where the mark was 75% and chance gives 50%. Those cases rest on seven slabs, and no other ligand or sort of surface was tested. With two or more ligands on the atom, one search alone can miss a far lower form. "], "members": [{"member": "amorphous AlF₃", "note": "[surface] + CH₄ → [vacancy] + AlF₂(CH₃) + HF. Its own record lists a doubt.", "r²SCAN+rVV10": 6.16, "HSE06-D3(BJ)": 5.56, "rev-vdW-DF2": 5.36, "RPBE": 4.06, "ωB97M-V": 5.89}, {"member": "α-AlF₃(01-12) at its fivefold site", "note": "[surface] + CH₄ → [vacancy] + AlF₂(CH₃) + HF. In r²SCAN+rVV10 the vacancy can heal by 0.7 eV.", "r²SCAN+rVV10": 7.46, "HSE06-D3(BJ)": 6.86, "rev-vdW-DF2": 6.43, "RPBE": 4.87, "ωB97M-V": 7.15}, {"member": "α-AlF₃(01-12) at its sixfold site", "note": "[surface] + CH₄ → [vacancy] + AlF₂(CH₃) + HF. In r²SCAN+rVV10 the vacancy can heal by 0.8 eV.", "r²SCAN+rVV10": 7.53, "HSE06-D3(BJ)": 6.93, "rev-vdW-DF2": 6.48, "RPBE": 4.95, "ωB97M-V": 7.21}, {"member": "α-AlF₃(01-12) with one added AlF₃ unit", "note": "[surface] + CH₄ → [vacancy] + AlF₂(CH₃) + HF.", "r²SCAN+rVV10": 5.28, "HSE06-D3(BJ)": 4.82, "rev-vdW-DF2": 4.52, "RPBE": 3.45, "ωB97M-V": 5.01}, {"member": "α-AlF₃(11-20)", "note": "[surface] + CH₄ → [vacancy] + AlF₂(CH₃) + HF. In r²SCAN+rVV10 the vacancy can heal by 0.9 eV.", "r²SCAN+rVV10": 6.05, "HSE06-D3(BJ)": 5.54, "rev-vdW-DF2": 5.19, "RPBE": 3.87, "ωB97M-V": 5.75}], "agreement": {"margin": 0.03, "all methods but RPBE": {"on_each_member's_sign": {"agree": 5, "disagree": 0}, "on_each_pair's_order": {"agree": 9, "disagree": 0, "too_close_to_tell": 1}}, "all methods": {"on_each_member's_sign": {"agree": 5, "disagree": 0}, "on_each_pair's_order": {"agree": 9, "disagree": 0, "too_close_to_tell": 1}}, "HSE06-D3(BJ) against r²SCAN+rVV10": {"on_each_member's_sign": {"agree": 5, "disagree": 0}, "on_each_pair's_order": {"agree": 9, "disagree": 0, "too_close_to_tell": 1}, "mean_difference": -0.554, "mean_absolute_difference_as_percent_of_the_mean_size": 8.5, "mean_absolute_difference_in_changes_between_members_as_percent_of_their_mean_size": 6.3}, "rev-vdW-DF2 against r²SCAN+rVV10": {"on_each_member's_sign": {"agree": 5, "disagree": 0}, "on_each_pair's_order": {"agree": 10, "disagree": 0}, "mean_difference": -0.9, "mean_absolute_difference_as_percent_of_the_mean_size": 13.9, "mean_absolute_difference_in_changes_between_members_as_percent_of_their_mean_size": 13.7}, "ωB97M-V against r²SCAN+rVV10": {"on_each_member's_sign": {"agree": 5, "disagree": 0}, "on_each_pair's_order": {"agree": 10, "disagree": 0}, "mean_difference": -0.294, "mean_absolute_difference_as_percent_of_the_mean_size": 4.5, "mean_absolute_difference_in_changes_between_members_as_percent_of_their_mean_size": 2.4}, "RPBE against r²SCAN+rVV10": {"on_each_member's_sign": {"agree": 5, "disagree": 0}, "on_each_pair's_order": {"agree": 10, "disagree": 0}, "mean_difference": -2.26, "mean_absolute_difference_as_percent_of_the_mean_size": 34.7, "mean_absolute_difference_in_changes_between_members_as_percent_of_their_mean_size": 33.8}}}, {"quantity": "the energy to take up the last ligand from another reagent, in eV", "methods_and_checks": ["A model of a step in thermal atomic layer etching. Materials and reagents are varied systematically, so this pair needn't be a known or workable etch. Each value is the energy of its equation's right side less the left, so a large positive one is a very unfavourable step. What isn't in square brackets is a gas. Each gas is the one written molecule, though some would condense or form dimers, as those of Al and Ga do strongly. Plane-wave PAW DFT, with no zero-point terms. Learned potentials proposed the structures, r²SCAN+rVV10 converged them, and any other method is a single point on those. RPBE has no dispersion term, so can put a state that dispersion binds, as it does a large adsorbed molecule, far too high. This sort missed our check against the temperatures at which chlorosilanes and TiCl₄ begin to etch fluoride powders, which tests only an order. Over 17 cases, the energy of an atom's whole removal from one flat face in r²SCAN+rVV10 put 28 of 38 like pairs (74%) in the measured order, where the mark was 75% and chance gives 50%. Those cases rest on seven slabs, and no other ligand or sort of surface was tested. With two or more ligands on the atom, one search alone can miss a far lower form. "], "members": [{"member": "amorphous AlF₃", "note": "[surface] + Al(CH₃)₃ → [Al with 1 CH₃] + AlF(CH₃)₂. Its own record lists a doubt.", "r²SCAN+rVV10": -0.22, "HSE06-D3(BJ)": -0.24, "rev-vdW-DF2": -0.29, "RPBE": -0.25, "ωB97M-V": -0.26}, {"member": "α-AlF₃(01-12) at its fivefold site", "note": "[surface] + Al(CH₃)₃ → [Al with 1 CH₃] + AlF(CH₃)₂. By a learned potential, the surface with 1 CH₃ on its Al atom and 1 F fewer is metastable by about 0.7 eV.", "r²SCAN+rVV10": 0.73, "HSE06-D3(BJ)": 0.72, "rev-vdW-DF2": 0.63, "RPBE": 0.77, "ωB97M-V": 0.68}, {"member": "α-AlF₃(01-12) at its sixfold site", "note": "[surface] + Al(CH₃)₃ → [Al with 1 CH₃] + AlF(CH₃)₂.", "r²SCAN+rVV10": 0.0, "HSE06-D3(BJ)": -0.04, "rev-vdW-DF2": -0.09, "RPBE": 0.0, "ωB97M-V": -0.05}, {"member": "α-AlF₃(01-12) with one added AlF₃ unit", "note": "[surface] + Al(CH₃)₃ → [Al with 1 CH₃] + AlF(CH₃)₂.", "r²SCAN+rVV10": -0.3, "HSE06-D3(BJ)": -0.33, "rev-vdW-DF2": -0.37, "RPBE": -0.35, "ωB97M-V": -0.34}, {"member": "α-AlF₃(11-20)", "note": "[surface] + Al(CH₃)₃ → [Al with 1 CH₃] + AlF(CH₃)₂.", "r²SCAN+rVV10": -0.29, "HSE06-D3(BJ)": -0.32, "rev-vdW-DF2": -0.35, "RPBE": -0.22, "ωB97M-V": -0.34}], "agreement": {"margin": 0.03, "all methods but RPBE": {"on_each_member's_sign": {"agree": 4, "disagree": 0, "too_close_to_tell": 1}, "on_each_pair's_order": {"agree": 9, "disagree": 0, "too_close_to_tell": 1}}, "all methods": {"on_each_member's_sign": {"agree": 4, "disagree": 0, "too_close_to_tell": 1}, "on_each_pair's_order": {"agree": 8, "disagree": 0, "too_close_to_tell": 2}}, "HSE06-D3(BJ) against r²SCAN+rVV10": {"on_each_member's_sign": {"agree": 4, "disagree": 0, "too_close_to_tell": 1}, "on_each_pair's_order": {"agree": 9, "disagree": 0, "too_close_to_tell": 1}, "mean_difference": -0.026, "mean_absolute_difference_as_percent_of_the_mean_size": 8.4, "mean_absolute_difference_in_changes_between_members_as_percent_of_their_mean_size": 3.0}, "rev-vdW-DF2 against r²SCAN+rVV10": {"on_each_member's_sign": {"agree": 4, "disagree": 0, "too_close_to_tell": 1}, "on_each_pair's_order": {"agree": 9, "disagree": 0, "too_close_to_tell": 1}, "mean_difference": -0.078, "mean_absolute_difference_as_percent_of_the_mean_size": 25.3, "mean_absolute_difference_in_changes_between_members_as_percent_of_their_mean_size": 4.3}, "ωB97M-V against r²SCAN+rVV10": {"on_each_member's_sign": {"agree": 4, "disagree": 0, "too_close_to_tell": 1}, "on_each_pair's_order": {"agree": 9, "disagree": 0, "too_close_to_tell": 1}, "mean_difference": -0.046, "mean_absolute_difference_as_percent_of_the_mean_size": 14.9, "mean_absolute_difference_in_changes_between_members_as_percent_of_their_mean_size": 1.3}, "RPBE against r²SCAN+rVV10": {"on_each_member's_sign": {"agree": 4, "disagree": 0, "too_close_to_tell": 1}, "on_each_pair's_order": {"agree": 8, "disagree": 0, "too_close_to_tell": 2}, "mean_difference": 0.006, "mean_absolute_difference_as_percent_of_the_mean_size": 12.3, "mean_absolute_difference_in_changes_between_members_as_percent_of_their_mean_size": 13.2}}}, {"quantity": "the energy of the whole removal from this site by that reagent, in eV", "methods_and_checks": ["A model of a step in thermal atomic layer etching. Materials and reagents are varied systematically, so this pair needn't be a known or workable etch. Each value is the energy of its equation's right side less the left, so a large positive one is a very unfavourable step. What isn't in square brackets is a gas. Each gas is the one written molecule, though some would condense or form dimers, as those of Al and Ga do strongly. Plane-wave PAW DFT, with no zero-point terms. Learned potentials proposed the structures, r²SCAN+rVV10 converged them, and any other method is a single point on those. RPBE has no dispersion term, so can put a state that dispersion binds, as it does a large adsorbed molecule, far too high. This sort missed our check against the temperatures at which chlorosilanes and TiCl₄ begin to etch fluoride powders, which tests only an order. Over 17 cases, the energy of an atom's whole removal from one flat face in r²SCAN+rVV10 put 28 of 38 like pairs (74%) in the measured order, where the mark was 75% and chance gives 50%. Those cases rest on seven slabs, and no other ligand or sort of surface was tested. With two or more ligands on the atom, one search alone can miss a far lower form. "], "members": [{"member": "amorphous AlF₃", "note": "[surface] + Al(CH₃)₃ → [vacancy] + AlF₂(CH₃) + AlF(CH₃)₂. Its own record lists a doubt.", "r²SCAN+rVV10": 3.99, "HSE06-D3(BJ)": 3.52, "rev-vdW-DF2": 3.25, "RPBE": 2.0, "ωB97M-V": 3.77}, {"member": "α-AlF₃(01-12) at its fivefold site", "note": "[surface] + Al(CH₃)₃ → [vacancy] + AlF₂(CH₃) + AlF(CH₃)₂. In r²SCAN+rVV10 the vacancy can heal by 0.7 eV.", "r²SCAN+rVV10": 5.29, "HSE06-D3(BJ)": 4.82, "rev-vdW-DF2": 4.32, "RPBE": 2.81, "ωB97M-V": 5.04}, {"member": "α-AlF₃(01-12) at its sixfold site", "note": "[surface] + Al(CH₃)₃ → [vacancy] + AlF₂(CH₃) + AlF(CH₃)₂. In r²SCAN+rVV10 the vacancy can heal by 0.8 eV.", "r²SCAN+rVV10": 5.36, "HSE06-D3(BJ)": 4.89, "rev-vdW-DF2": 4.38, "RPBE": 2.89, "ωB97M-V": 5.1}, {"member": "α-AlF₃(01-12) with one added AlF₃ unit", "note": "[surface] + Al(CH₃)₃ → [vacancy] + AlF₂(CH₃) + AlF(CH₃)₂.", "r²SCAN+rVV10": 3.11, "HSE06-D3(BJ)": 2.78, "rev-vdW-DF2": 2.42, "RPBE": 1.39, "ωB97M-V": 2.89}, {"member": "α-AlF₃(11-20)", "note": "[surface] + Al(CH₃)₃ → [vacancy] + AlF₂(CH₃) + AlF(CH₃)₂. In r²SCAN+rVV10 the vacancy can heal by 0.9 eV.", "r²SCAN+rVV10": 3.88, "HSE06-D3(BJ)": 3.5, "rev-vdW-DF2": 3.09, "RPBE": 1.81, "ωB97M-V": 3.63}], "agreement": {"margin": 0.03, "all methods but RPBE": {"on_each_member's_sign": {"agree": 5, "disagree": 0}, "on_each_pair's_order": {"agree": 9, "disagree": 0, "too_close_to_tell": 1}}, "all methods": {"on_each_member's_sign": {"agree": 5, "disagree": 0}, "on_each_pair's_order": {"agree": 9, "disagree": 0, "too_close_to_tell": 1}}, "HSE06-D3(BJ) against r²SCAN+rVV10": {"on_each_member's_sign": {"agree": 5, "disagree": 0}, "on_each_pair's_order": {"agree": 9, "disagree": 0, "too_close_to_tell": 1}, "mean_difference": -0.424, "mean_absolute_difference_as_percent_of_the_mean_size": 9.8, "mean_absolute_difference_in_changes_between_members_as_percent_of_their_mean_size": 6.3}, "rev-vdW-DF2 against r²SCAN+rVV10": {"on_each_member's_sign": {"agree": 5, "disagree": 0}, "on_each_pair's_order": {"agree": 10, "disagree": 0}, "mean_difference": -0.834, "mean_absolute_difference_as_percent_of_the_mean_size": 19.3, "mean_absolute_difference_in_changes_between_members_as_percent_of_their_mean_size": 13.7}, "ωB97M-V against r²SCAN+rVV10": {"on_each_member's_sign": {"agree": 5, "disagree": 0}, "on_each_pair's_order": {"agree": 10, "disagree": 0}, "mean_difference": -0.24, "mean_absolute_difference_as_percent_of_the_mean_size": 5.5, "mean_absolute_difference_in_changes_between_members_as_percent_of_their_mean_size": 1.9}, "RPBE against r²SCAN+rVV10": {"on_each_member's_sign": {"agree": 5, "disagree": 0}, "on_each_pair's_order": {"agree": 10, "disagree": 0}, "mean_difference": -2.15, "mean_absolute_difference_as_percent_of_the_mean_size": 49.6, "mean_absolute_difference_in_changes_between_members_as_percent_of_their_mean_size": 33.8}}}]}